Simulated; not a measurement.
{"formula": "Ca3CrN3", "space_group": "Cmcm", "property": "lattice thermal conductivity", "of": {"temperature_K": 300}, "method": {"name": "the phonons' Boltzmann equation with three-phonon, four-phonon and isotope scattering but none by spins, and wave-like tunnelling between branches, on forces from r²SCAN", "program": "The DFT code, phono3py 4.13 and FourPhonon 1.3, with our own scripts for the force constants", "known_error": "In our test of r²SCAN near 300 K on 44 crystals that are bonded in three dimensions, it lay typically 13% above single crystals' measured values and 50% above polycrystals', and one in ten was off by a factor of 2. None of those was a metal or a magnet, or held hydrogen."}, "notes": ["The conductivity is a mean over directions, for the perfect lattice as it is at 0 K, whether or not that survives to this temperature.", "The force constants were fitted to the forces in 100 randomly displaced supercells, with Born charges found by perturbation theory with PBEsol+U, on the crystal as relaxed in that, with a U of 2.8 eV on Cr.", "The forces are those of the antiferromagnetic state that was calculated, at 0 K. Heat that the spins carry is left out, and so is their scattering of phonons. That scattering would lower the lattice's part, above all where the spins are disordered. In our test at 300 K, MnF₂, MnO and MnTe, and NiO and Fe₂O₃ with a U, came out at 0.7 to 1.4 times their measured conductivities, but Cr₂O₃ at 3.4 times.", "The strongest bonds set the cubic forces' share, which says little of a loosely held atom.", "The carriers' medians are weighted by the heat that each mode carries, and that of the free path needn't be the product of the other two. These medians follow whichever modes still carry the heat, so more scattering can raise them.", "Branches are counted from the lowest at each wavevector.", "The phonons' mesh has 450 wavevectors, and a listed mode's share of the heat is that of all its equivalent wavevectors together. The modes nearest Γ also stand for the longer waves that the mesh misses, so their shares, and those of the lowest frequencies, depend on the mesh.", "Tunnelling between branches is in the conductivity, and is left out of the shares of the heat and of the medians.", "The grains' walls are taken to scatter every phonon. The values by axis within one grain have the bulk crystal's tunnelling.", "An element's sites are numbered in the order in which the structure lists them.", "The heat capacity and the diffusivity too are the vibrations' alone.", "Wavevectors q are in the reciprocal axes of the conventional cell. After ≡ comes the shortest equivalent one.", "The remaining notes are on the crystal's structure and ground state.", "r²SCAN can choose the wrong magnetic order, or give one to a crystal that really has none."], "caution": "The crystal's structure or ground state is in some doubt; see the notes after the results.", "structure": {"cell": {"a": 8.437, "b": 10.201, "c": 5.018}, "sites": [["Ca", "4c", 0, 0.1078, 0.25], ["Ca", "8g", 0.2157, 0.3828, 0.25], ["Cr", "4c", 0, 0.6951, 0.25], ["N", "4c", 0, 0.8751, 0.25], ["N", "8g", 0.1914, 0.628, 0.25]], "relaxed_in": "r²SCAN", "starting_structure": "a measured one from the Crystallography Open Database"}, "values": {"conductivity_W_per_m_K": 8.7, "conductivity_by_axis_W_per_m_K": {"a": 7.7, "b": 8.4, "c": 10}, "isotopically_pure_conductivity_W_per_m_K": 8.8, "conductivity_in_100_nm_grains_W_per_m_K": 5.5, "conductivity_by_axis_within_one_100_nm_grain_W_per_m_K": {"a": 4.8, "b": 5.1, "c": 6.5}, "frequency_below_which_heat_is_carried_in_100_nm_grains_cm-1": {"50%": 116, "90%": 238}, "percent_of_heat_by_the_lowest_three_branches_in_100_nm_grains": 52, "lattice_thermal_diffusivity_mm2_per_s": 4.0, "isochoric_heat_capacity_MJ_per_m3_K": 2.17, "heat_carriers": {"median_free_path_nm": 39, "median_speed_km_per_s": 3.7, "median_lifetime_ps": 8.5, "percent_of_heat_capacity_that_carries_half_the_heat": 0.88}, "frequency_below_which_heat_is_carried_cm-1": {"50%": 75, "90%": 206}, "percent_of_heat_by_frequency_cm-1": {"0 to 50": 30, "50 to 100": 30, "100 to 150": 17, "150 to 200": 12, "200 to 250": 6, "250 to 300": 2, "over 300": 3}, "percent_of_heat_by_branch": {"1": 32, "2": 22, "3": 14, "4": 6, "5": 3, "6": 3, "7 to 42": 19}, "modes_that_carry_the_most_heat": [{"branch": 1, "at": "q = (0, 1/5, 0)", "equivalent_wavevectors": 2, "frequency_cm-1": 26, "speed_km_per_s": 4.0, "lifetime_ps": 160, "percent_of_heat": 4.2}, {"branch": 1, "at": "q = (1/5, 0, 0)", "equivalent_wavevectors": 2, "frequency_cm-1": 29, "speed_km_per_s": 3.7, "lifetime_ps": 130, "percent_of_heat": 3.8}, {"branch": 2, "at": "q = (0, 0, 1/9)", "equivalent_wavevectors": 2, "frequency_cm-1": 30, "speed_km_per_s": 4.0, "lifetime_ps": 120, "percent_of_heat": 3.7}, {"branch": 1, "at": "q = (1/5, 1/5, 0)", "equivalent_wavevectors": 4, "frequency_cm-1": 40, "speed_km_per_s": 3.9, "lifetime_ps": 71, "percent_of_heat": 3.5}, {"branch": 1, "at": "q = (0, 0, 1/9)", "equivalent_wavevectors": 2, "frequency_cm-1": 27, "speed_km_per_s": 3.6, "lifetime_ps": 130, "percent_of_heat": 3.4}, {"branch": 3, "at": "q = (0, 1/5, 1/9)", "equivalent_wavevectors": 4, "frequency_cm-1": 70, "speed_km_per_s": 6.9, "lifetime_ps": 16, "percent_of_heat": 2.4}, {"branch": 3, "at": "q = (1/5, 1/5, 1/9)", "equivalent_wavevectors": 8, "frequency_cm-1": 87, "speed_km_per_s": 6.5, "lifetime_ps": 9.5, "percent_of_heat": 2.3}, {"branch": 1, "at": "q = (0, 1/5, 1/9)", "equivalent_wavevectors": 4, "frequency_cm-1": 38, "speed_km_per_s": 3.9, "lifetime_ps": 47, "percent_of_heat": 2.2}], "heat_capacity_weighted_anharmonic_linewidth_percent_of_frequency": 1.4, "cubic_forces_at_classical_thermal_displacements_percent_of_harmonic": 18, "four_phonon_percent_of_heat_carrying_phonons_scattering": 8, "tunnelling_percent_of_conductivity": 4}, "ground_state": {"method": "r²SCAN", "program": "dft", "energy_above_hull_meV_per_atom": 0, "magnetic_order": "antiferromagnetic"}, "notes_on_the_results": {"notes": ["The conductivity would be 9% higher without four-phonon scattering, and unchanged in the relaxation-time approximation.", "Our own correction for the longest sound waves, which phono3py's mesh samples poorly, gives 15% of the conductivity.", "Tunnelling isn't calculated again for the mean values without four-phonon scattering, with one isotope of each element and in grains, but is held at 0.35 W/(m K).", "By the fitted force constants, the lowest optical mode at Γ is 91 cm⁻¹, with 82% of its kinetic energy on Ca (62% on Ca2 and 20% on Ca1) and 11% on N; and the lowest mode of the waves that double the cell, at the zone-boundary point q = (1, 0, 0) ≡ (0, 1, 0), is 82 cm⁻¹, moving the atoms mostly along a, with 48% of its kinetic energy on Ca (45% on Ca2), 26% on Cr and 26% on N (22% on N2).", "A separate calculation of its harmonic spectrum, by frozen waves, found no imaginary mode at its own wavevectors.", "The remaining notes are on the crystal's structure and ground state.", "An estimate puts this formula's other structure higher. It rests on a stored DFT result in the DFT code's r²SCAN+rVV10, shifted by a fit to the scale of the DFT code's r²SCAN. Only the shift depends on a structure that a learned potential relaxed.", "Without a U, the gap in r²SCAN of a compound with moments on an open d shell can be several times too narrow."]}, "run_times": {"this_property": ["Drawing of randomly displaced supercells: 1 s on 4 vCPUs (Intel Xeon).", "r²SCAN single point, 104 runs (spin-polarised): from 38 s (42 atoms, 24 k-points) to 3.4 min (70 atoms, 36 k-points) on 16 vCPUs, summing to 2.5 h.", "PBEsol+U single point, 6 runs (14 atoms, spin-polarised): from 8 s (24 k-points, light settings) to 41 s (192 k-points) on 4 vCPUs (AMD EPYC), summing to 2.2 min.", "PBEsol+U search for the lowest filling of the orbitals, 2 runs (14 atoms, 3×3×3 k-mesh, spin-polarised, light settings): 14 to 21 s each on 4 vCPUs (AMD EPYC).", "PBEsol+U relaxation (14 atoms, 90 k-points, spin-polarised, 6 steps): 14 s on 16 vCPUs (AMD EPYC).", "PBEsol+U single point with band energies (14 atoms, 192 k-points, bands at 97 k-points, spin-polarised): 30 s on 16 vCPUs (AMD EPYC).", "PBEsol+U single point with band energies (14 atoms, 192 k-points, bands at 4 k-points, spin-polarised): 36 s on 4 vCPUs (AMD EPYC).", "PBEsol+U DFPT permittivity and Born charges with their ground state (14 atoms, 192 k-points, 768-point k-mesh for the field's response in a reduced basis, 1,280-point k-mesh for the sum of the electric susceptibility, spin-polarised): 7.4 min on 16 vCPUs (AMD EPYC).", "phono3py and FourPhonon, phonon Boltzmann transport with three-phonon scattering and randomly sampled four-phonon processes, after a fit of force constants to given forces (14 atoms, 450 three-phonon q-points): 3.2 min on 16 vCPUs (Intel Xeon).", "Together these used 44 vCPU-hours."]}}